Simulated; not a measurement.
{"formula": "LaMg15", "space_group": "P-6m2", "property": "orbital make-up of the electronic states", "method": {"name": "r²SCAN, with Löwdin's projections of the states", "program": "our DFT code", "known_error": "In our tests on 61 crystals, our DFT code and VASP agreed within 0.05 eV on a centre and 1 point on a share nine times in ten, but another choice of orbitals often changes a share by 10 to 60% of itself, and typically moves a centre by 0.1 eV, or by 0.3 for an early metal's d and 0.7 for a metal's p."}, "notes": ["Our DFT code projects the states on free atoms' orbitals, made orthogonal by Löwdin's method, and our own script averages over energy, so counts and shares are approximate.", "A shell's centre is the mean energy of the middle 80% of its filled states, over all its element's atoms, and its marks are the means around their 10% and 90% points. Its count includes its share of the bonds, so a formally empty shell has one too.", "Energies are from the Fermi level, and states are counted down to −12 eV, or −17 for La 5d. A shell may have gaps between its marks, so its centre is a mean and needn't be a level. Weight in a distant band can pull a mark far out, and the centre too.", "Densities of states are of both spins, and are converged to about 5%, except beside narrow peaks and in dips. Those at the Fermi level are averaged over about 0.1 eV, so beside a steep edge they take in its tail.", "The d shell of La is wide enough to take in part of the neighbours' states, so its weight in the filled states and at the Fermi level can be too high.", "The f shell of La is empty in the free atom, so its count is mixed in from other states, and its weight in the filled states and at the Fermi level depends much on the projection."], "caution": "Some of these results are doubtful; see the notes after them.", "values": {"filled_shells": {"La 5d": {"electrons_per_atom": 3.9, "centre_eV": -1.14, "lower_mark_eV": -3.3, "upper_mark_eV": -0.2}, "La 4f": {"electrons_per_atom": 0.1, "centre_eV": -1.02, "lower_mark_eV": -2.6, "upper_mark_eV": -0.1}}, "states_at_the_fermi_level_per_eV_per_atom": 0.43, "mean_states_per_eV_per_atom_in_ranges_from_the_fermi_level": {"−1.5 to 0 eV": 0.48, "−0.3 to 0 eV": 0.47, "0 to 0.3 eV": 0.4, "0 to 1.5 eV": 0.47}, "shares_at_the_fermi_level_percent": {"La 5d": 23, "La 4f": 1, "the rest": 76}, "states_at_the_fermi_level_per_eV_per_atom_of_its_element": {"La 5d": 1.58, "La 4f": 0.074}}, "structure": {"cell": {"a": 6.563, "c": 10.353}, "sites": [["La", "1a", 0, 0, 0], ["Mg", "1b", 0, 0, 0.5], ["Mg", "2h", "1/3", "2/3", 0.2372], ["Mg", "3j", 0.5085, 0.4915, 0], ["Mg", "3k", 0.4974, 0.5026, 0.5], ["Mg", "6n", 0.8313, 0.1687, 0.2584]], "relaxed_in": "r²SCAN", "starting_structure": "a calculated one from the Alexandria database"}, "ground_state": {"method": "r²SCAN", "program": "our DFT code", "energy_above_hull_meV_per_atom": 77, "magnetic_order": "none"}, "notes_on_the_results": {"notes": ["Within 1.5 eV of the Fermi level the density of states, per eV and atom and averaged over about 0.1 eV, is highest (0.58) at −0.35 eV. Within 1.5 eV of the Fermi level it is lowest (0.38) at the lower end of that range.", "The rest of the states lies in shells that aren't named, such as most elements' outer s, or in no orbital, as between the atoms. At the Fermi level it is so large that the named shells are a poor description. Most metals' empty p shells aren't projected on, so their neighbours' counts and shares take in part of that weight."]}, "run_times": {"this_property": ["Our DFT code, r²SCAN single point with density of states (16 atoms, 144 k-points, 1,008-point k-mesh for the density of states): 46 s on 16 vCPUs (AMD EPYC)."]}}